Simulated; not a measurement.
{"formula": "C4H6F4Li2N2O11S4", "space_group": "P-1", "property": "core-level binding energy in X-ray photoemission", "of": {"line": "F 1s"}, "method": {"name": "HSE06 without the valence electrons' spin–orbit coupling, with a core electron taken out of one atom in a supercell of 132 atoms, and the valence electrons relaxed (ΔSCF)", "program": "dft", "known_error": "In our tests without moments, this calculation in HSE06 missed 25 measured lines of B to Ti by 0.45 eV on average, mostly on the low side."}, "notes": ["The hole leaves the supercell charged. The DFT code adds 0.79 eV for its periodic images, with the electrons' permittivity of 2.1 to 2.4 that it gives in r²SCAN.", "Counted from the valence band's top, an energy tells as much of that top as of the atom's charge, and a spectrum that is counted from the Fermi level would lie higher.", "The sites of F are numbered as the structure lists them, and a value without a site is the mean over its atoms.", "The energies are the calculation's own, with no measured line to set their scale. In the supercell, the DFT code's search for a lower state of the electrons was off. Satellites, vibrations and surfaces are left out.", "The remaining notes are on the crystal's structure and ground state.", "The gap in r²SCAN+rVV10 is typically 20 to 30% too narrow, by our tests."], "caution": "The crystal's structure or ground state is in some doubt; see the notes after the results.", "structure": {"cell": {"a": 7.267, "b": 9.204, "c": 12.681, "alpha": 77.43, "beta": 77.21, "gamma": 73.43}, "sites": [["Li", "2i", 0.0227, 0.5022, 0.3267], ["Li", "2i", 0.3714, 0.4198, 0.8151], ["C", "2i", 0.0577, 0.8658, 0.6526], ["C", "2i", 0.1735, 0.7224, 0.7085], ["C", "2i", 0.3379, 0.729, 0.7642], ["C", "2i", 0.4852, 0.1226, 0.1934], ["N", "2i", 0.14, 0.7555, 0.0115], ["N", "2i", 0.5022, 0.3201, 0.484], ["H", "2i", 0.0175, 0.0599, 0.2865], ["H", "2i", 0.0461, 0.1583, 0.3868], ["H", "2i", 0.154, 0.9279, 0.5934], ["H", "2i", 0.3463, 0.1868, 0.2328], ["H", "2i", 0.488, 0.8284, 0.893], ["H", "2i", 0.4917, 0.0012, 0.2049], ["S", "2i", 0.0739, 0.2484, 0.9906], ["S", "2i", 0.2254, 0.7234, 0.1192], ["S", "2i", 0.291, 0.2979, 0.5021], ["S", "2i", 0.3822, 0.7103, 0.4184], ["O", "2i", 0.0964, 0.2311, 0.1016], ["O", "2i", 0.1641, 0.6092, 0.2051], ["O", "2i", 0.1505, 0.5943, 0.7162], ["O", "2i", 0.1637, 0.3404, 0.5997], ["O", "2i", 0.1457, 0.365, 0.911], ["O", "2i", 0.2076, 0.6607, 0.4588], ["O", "2i", 0.2213, 0.3484, 0.3999], ["O", "2i", 0.3608, 0.8679, 0.754], ["O", "2i", 0.4292, 0.7163, 0.0908], ["O", "2i", 0.4332, 0.6126, 0.8117], ["O", "2i", 0.5031, 0.3257, 0.6841], ["F", "2i", 0.1328, 0.8783, 0.1678], ["F", "2i", 0.201, 0.0932, 0.9505], ["F", "2i", 0.3251, 0.1175, 0.5207], ["F", "2i", 0.3135, 0.8926, 0.3957]], "relaxed_in": "r²SCAN+rVV10", "starting_structure": "a measured one from the Crystallography Open Database"}, "values": {"binding_energy_from_the_valence_band_top_eV": 683.25, "binding_energy_from_the_valence_band_top_by_site_eV": {"F1": 683.15, "F2": 683.09, "F3": 683.46, "F4": 683.29}, "counted_from": "the valence band's top"}, "ground_state": {"method": "r²SCAN+rVV10", "program": "dft", "energy_above_hull_meV_per_atom": 274, "magnetic_order": "none"}, "notes_on_the_results": {"notes": ["The same calculation in plain r²SCAN gives a mean of 684.98 eV. Part of that difference is the core's own, and alike in all of the element's crystals.", "The remaining notes are on the crystal's structure and ground state.", "The crystal's relaxation moved far from the starting structure.", "Its volume ends 7% smaller than in the measured structure from which it began. The calculation leaves out thermal and zero-point expansion."]}, "run_times": {"this_property": ["HSE06 single point (66 atoms, 8 k-points): 65 s on 16 vCPUs (Intel Xeon).", "r²SCAN DFPT permittivity and Born charges with their ground state (66 atoms, 18 k-points, further k-points of its own for the field's response): 1.7 min on 16 vCPUs (Intel Xeon).", "pydefect, image-charge correction: 1 s on 4 vCPUs (AMD EPYC).", "HSE06 ΔSCF core-level binding energy from a ground state and a spin-polarised core-hole run, 4 runs (132 atoms, 4 k-points): 24 to 41 min each on 32 vCPUs, summing to 2.0 h.", "r²SCAN+rVV10 single point (66 atoms, 8 k-points): 9 s on 16 vCPUs (Intel Xeon).", "r²SCAN single point (66 atoms, 8 k-points): 8 s on 16 vCPUs (Intel Xeon).", "r²SCAN ΔSCF core-level binding energy from a ground state and a spin-polarised core-hole run, 4 runs (132 atoms, 4 k-points): 2.5 to 4.4 min each on 16 vCPUs (Intel Xeon), summing to 13 min.", "Together these used 70 vCPU-hours."]}}